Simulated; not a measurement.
{"formula": "K3Tb2DyO6", "space_group": "C2/m", "property": "electric field gradients and quadrupole couplings", "method": {"name": "r²SCAN", "program": "our DFT code", "known_error": "In our tests on 74 crystals, 83 quadrupole couplings of various elements lay typically 10% from the measured ones, and within 25% four times in five, though small ones can be far off."}, "notes": ["The gradients are for atoms at rest. Vzz is the tensor's principal value of largest size. A coupling is the size of eQVzz/h, for the isotope's tabulated quadrupole moment Q (Stone, IAEA, INDC(NDS)-0833, 2021). A site's number counts its element's sites in the structure's order.", "Any hyperfine field from the 4f moments of Tb and Dy is left out.", "The remaining notes are on the crystal's structure and ground state.", "Tb and Dy are calculated as trivalent, with their 4f electrons held in the core, so those moments and levels are left out. Their PAW files are pslibrary's, regenerated with an added f projector that was set by agreement with VASP.", "Tb's filled 4f level can really lie above the anions' bands, and narrow the gap greatly.", "The gap in r²SCAN is usually too narrow, unless a real 4f level lies inside it."], "values": {"sites": {"K1": {"Vzz_1e21_V_per_m2": -3.92, "asymmetry": 0.0, "Vzz_axis": "at 45° to its shortest bond (to O)", "isotope": "39K", "quadrupole_coupling_size_MHz": 5.71, "highest_NQR_line_MHz": 2.86}, "K2": {"Vzz_1e21_V_per_m2": -3.92, "asymmetry": 0.0, "Vzz_axis": "at 45° to its shortest bond (to O)", "isotope": "39K", "quadrupole_coupling_size_MHz": 5.71, "highest_NQR_line_MHz": 2.86}, "Tb": {"Vzz_1e21_V_per_m2": null}, "Dy": {"Vzz_1e21_V_per_m2": null}, "O1": {"Vzz_1e21_V_per_m2": 0.36, "asymmetry": 0.16, "isotope": "17O", "quadrupole_coupling_size_MHz": 0.222, "highest_NQR_line_MHz": 0.066}, "O2": {"Vzz_1e21_V_per_m2": 0.37, "asymmetry": 0.16, "isotope": "17O", "quadrupole_coupling_size_MHz": 0.227, "highest_NQR_line_MHz": 0.068}}}, "structure": {"cell": {"a": 6.009, "b": 10.407, "c": 6.515, "beta": 107.9}, "sites": [["K", "2a", 0, 0, 0], ["K", "4g", 0, 0.3336, 0], ["Tb", "4h", 0, 0.1667, 0.5], ["Dy", "2d", 0, 0.5, 0.5], ["O", "4i", 0.2306, 0, 0.6869], ["O", "8j", 0.2282, 0.3341, 0.6869]], "relaxed_in": "r²SCAN", "starting_structure": "a calculated one from the Alexandria database"}, "ground_state": {"method": "r²SCAN", "program": "our DFT code", "energy_above_hull_meV_per_atom": 0, "magnetic_order_without_4f_moments": "none"}, "notes_on_the_results": {"notes": ["In 10²¹ V/m², Vzz comes out as +17.4 (asymmetry 0.00) at Tb and +16.9 (asymmetry 0.00) at Dy. That isn't given as a value, since the 4f electrons are frozen as a round shell, which leaves out their own gradient."]}, "run_times": {"this_property": ["Our DFT code, r²SCAN single point with electric field gradients (12 atoms, 192 k-points): 25 s on 4 vCPUs (Intel Xeon)."]}}